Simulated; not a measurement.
{"material": "amorphous Si₂₉Bi₂₀Ti₂₀Te₃₁ oxide", "family": "optical oxide films and glasses", "design": {"base": "Bi", "second": "Te", "second_percent": 31, "third": "Si", "third_percent": 29, "fourth": "Ti", "fourth_percent": 20}, "nominal_atomic_percent": {"Bi": 6.9, "O": 65.52, "Si": 10.0, "Te": 10.69, "Ti": 6.9}, "method": "One cell of this glass, which learned potentials quenched from the melt and DFT then relaxed. One cell's values scatter about the glass's. Springs kept the hot anions from pairing. So fast a quench leaves more disorder than a real glass has, and the composition may really crystallise or unmix. VASP then calculated the cells in r²SCAN+rVV10 at one k-point, without spin. A cell counts as relaxed if no force is over 0.15 eV/Å. A learned potential proposes how the ions follow a strain or a field, and directions in which it slides are pinned. That can leave one cell's modulus a fifth too high. The moduli are Voigt's averages, an upper bound. Neighbours are counted within 1.32 times the cation's usual distance to its three nearest anions, and their means are over the cations. The mean bond length averages each kind of bond's median. The formation energy is from the elements' crystals and molecules, whose runs had their own cutoff and k-meshes, with no correction. The electrons' responses are plain r²SCAN's. ε∞ and the Born charges are from our DFT code, by perturbation theory on a 3×3×3 mesh, and the ions' part of κ from its r²SCAN+rVV10 forces at one k-point. For the charges and the ions' part, our DFT code first relaxed each cell's atoms and volume again, in r²SCAN+rVV10. ε∞, the other values and any relaxed structure shown are of the cells as VASP had relaxed them. The spectrum is VASP's, of independent electrons on a 2×2×2 mesh, with the empty bands raised by HSE06's shift. Tauc's line is fitted where α is 30,000 to 200,000 per cm, and no gap is given where it ends well below the cells' lowest transitions. The index is at 633 nm, from our DFT code's ε∞, with that spectrum's dispersion.", "check_against_measurements": {"summary": "Against measurements on dense films and bulk glasses of oxides and oxynitrides, this method's mean error, and its root-mean-square error in a change, were: density 1% low and 5% (45 cases); Young's modulus 18% low and 21% (29 cases); index 1% high and 3% (34 cases); dielectric constant κ 3% low and 37% (76 cases); Tauc gap 13% low and 23% (31 cases, and 1 with no value). Over amorphous materials of all sorts, they were 1% high and 2% for 50 bond lengths, and 1% high and 13% for 53 coordination numbers. No formation energy or thermal conductivity was compared. Those cases had ε∞, the Born charges and the forces from VASP, so the index and κ with our DFT code's haven't been compared with measurements.", "properties": {"density": {"bar": "met", "least_change_taken_as_resolved": "12%"}, "Young's modulus": {"bar": "missed, with an error in a change of 21% (23% among films), against a bar of 11% and 64% for predicting no change", "least_change_taken_as_resolved": "26%"}, "refractive index": {"bar": "missed, with an error in a change of 4.1% among films, against a bar of 3.5% and 19% for predicting no change", "least_change_taken_as_resolved": "7%"}, "dielectric constant κ": {"bar": "missed, with an error in a change of 37% (45% among films), against a bar of 15% and 90% for predicting no change", "least_change_taken_as_resolved": "57%"}, "Tauc gap": {"bar": "missed, with an error in a change of 23%, against a bar of 9% and 39% for predicting no change", "least_change_taken_as_resolved": "26%"}, "mean bond length": {"bar": "missed, with an error in a change of 2.7% among films, against a bar of 2% and 22% for predicting no change", "least_change_taken_as_resolved": "4%"}, "mean coordination number": {"bar": "missed, with an error in a change of 13% (15% among films), against a bar of 10% and 69% for predicting no change", "least_change_taken_as_resolved": "17%"}}}, "atoms_in_the_cell": {"Bi": 8, "O": 68, "Si": 10, "Te": 11, "Ti": 7}, "density_g_per_cm3": 5.115, "youngs_modulus_gpa": 58.363, "mean_coordination": 4.472, "mean_bond_length_angstrom": 1.961, "formation_energy_ev_per_atom": -2.134, "static_dielectric_constant": 16.444, "refractive_index": 2.036, "tauc_gap_ev": 3.96, "bulk_modulus_gpa": 39.343, "shear_modulus_gpa": 23.294, "electronic_dielectric_constant": 3.955, "hse06_gap_between_levels_at_gamma_ev": 3.521, "failures": [], "structure_from_the_learned_potential": {"cubic_cell_side_angstrom": 11.566, "positions_angstrom": {"Bi": [[3.931, 1.522, 8.154], [2.347, 7.428, 11.308], [10.628, 3.509, 0.643], [9.466, 10.851, 6.144], [5.784, 5.991, 1.339], [0.895, 0.872, 4.873], [8.293, 10.753, 10.891], [10.459, 10.135, 2.408]], "O": [[3.025, 3.352, 3.088], [9.866, 9.906, 8.06], [10.571, 10.57, 10.878], [10.385, 0.785, 3.705], [7.487, 7.752, 7.827], [5.446, 3.556, 1.796], [6.15, 5.776, 6.312], [2.684, 3.54, 8.93], [6.524, 9.63, 3.073], [9.879, 6.562, 6.196], [4.851, 4.052, 7.845], [10.422, 6.18, 3.516], [8.335, 5.43, 8.044], [4.795, 3.924, 5.098], [0.871, 3.277, 1.661], [6.957, 6.959, 10.507], [2.666, 9.72, 2.472], [1.331, 11.015, 0.697], [1.125, 6.703, 6.063], [3.51, 10.879, 8.368], [0.926, 7.761, 2.688], [4.722, 8.251, 6.759], [0.386, 3.48, 10.504], [0.941, 10.25, 9.027], [7.322, 3.147, 7.089], [5.982, 1.417, 8.932], [9.22, 9.395, 3.906], [3.676, 1.231, 10.414], [1.239, 5.236, 3.338], [4.81, 6.583, 9.109], [8.258, 1.274, 10.696], [8.67, 2.399, 5.021], [3.825, 0.191, 1.33], [5.925, 7.037, 3.113], [6.049, 11.547, 11.357], [7.442, 8.038, 5.323], [5.45, 1.439, 5.96], [2.347, 5.733, 9.978], [2.826, 8.177, 4.526], [0.674, 2.921, 4.38], [0.271, 8.068, 10.822], [9.832, 3.511, 3.116], [8.215, 5.272, 4.799], [2.138, 8.871, 7.196], [2.953, 8.697, 9.741], [7.47, 0.131, 4.54], [8.162, 1.643, 2.449], [9.709, 3.205, 8.108], [4.728, 4.233, 10.808], [0.61, 2.624, 7.885], [10.768, 1.358, 0.54], [0.621, 9.843, 4.17], [3.531, 5.814, 6.465], [3.649, 5.522, 1.361], [11.339, 7.63, 8.31], [2.905, 1.802, 5.621], [9.774, 8.259, 1.323], [7.565, 3.637, 9.724], [8.372, 10.779, 1.502], [10.537, 1.02, 9.299], [9.354, 8.253, 10.108], [11.46, 5.986, 1.091], [5.778, 9.076, 9.385], [9.463, 5.822, 10.702], [1.984, 0.714, 3.05], [10.611, 1.044, 6.64], [4.781, 7.698, 0.006], [7.93, 0.311, 7.148]], "Si": [[10.71, 1.917, 7.992], [1.765, 8.897, 3.542], [0.254, 6.295, 2.645], [9.279, 1.981, 3.574], [4.831, 4.857, 6.438], [5.496, 7.611, 10.125], [1.406, 3.624, 3.14], [2.418, 9.693, 8.582], [8.207, 3.802, 8.24], [2.365, 11.23, 1.918]], "Te": [[4.222, 11.138, 11.1], [10.002, 4.719, 4.723], [11.265, 7.847, 6.439], [6.588, 2.16, 10.562], [3.746, 3.627, 1.054], [7.645, 8.119, 3.397], [0.957, 4.285, 8.922], [4.327, 2.19, 4.491], [6.182, 9.12, 7.463], [6.984, 0.009, 2.708], [0.241, 0.521, 10.773]], "Ti": [[2.954, 7.544, 6.194], [8.459, 6.74, 9.542], [7.784, 6.429, 6.289], [7.301, 1.6, 6.091], [4.02, 4.926, 9.343], [10.933, 9.226, 9.314], [10.409, 7.267, 0.032]]}}, "structure_relaxed_by_dft": {"cubic_cell_side_angstrom": 11.577, "positions_angstrom": {"Bi": [[3.937, 1.544, 8.15], [2.372, 7.423, 11.337], [10.646, 3.573, 0.633], [9.451, 10.882, 6.107], [5.795, 5.997, 1.354], [0.914, 0.885, 4.905], [8.279, 10.716, 10.929], [10.466, 10.18, 2.434]], "O": [[3.03, 3.368, 3.106], [9.901, 9.892, 8.018], [10.577, 10.589, 10.872], [10.4, 0.777, 3.717], [7.494, 7.753, 7.815], [5.441, 3.613, 1.831], [6.154, 5.76, 6.343], [2.683, 3.515, 8.978], [6.534, 9.675, 3.142], [9.881, 6.572, 6.217], [4.838, 4.017, 7.86], [10.407, 6.161, 3.526], [8.351, 5.435, 8.056], [4.814, 3.909, 5.113], [0.895, 3.289, 1.651], [6.987, 6.963, 10.536], [2.639, 9.713, 2.432], [1.208, 11.1, 0.804], [1.102, 6.702, 6.052], [3.524, 10.87, 8.364], [0.874, 7.786, 2.725], [4.73, 8.215, 6.766], [0.361, 3.527, 10.476], [0.952, 10.239, 9.013], [7.323, 3.178, 7.08], [6.004, 1.424, 8.92], [9.222, 9.415, 3.94], [3.723, 1.24, 10.415], [1.229, 5.252, 3.339], [4.846, 6.551, 9.108], [8.26, 1.226, 10.633], [8.716, 2.414, 5.048], [3.792, 0.175, 1.274], [5.919, 7.078, 3.134], [6.047, 11.525, 11.362], [7.436, 8.007, 5.303], [5.437, 1.436, 5.976], [2.368, 5.736, 9.985], [2.811, 8.191, 4.524], [0.655, 2.936, 4.378], [0.282, 8.09, 10.822], [9.837, 3.515, 3.118], [8.227, 5.237, 4.827], [2.157, 8.841, 7.203], [2.974, 8.69, 9.752], [7.503, 0.16, 4.558], [8.164, 1.639, 2.471], [9.731, 3.206, 8.074], [4.73, 4.229, 10.833], [0.633, 2.628, 7.879], [10.719, 1.403, 0.512], [0.632, 9.903, 4.171], [3.515, 5.787, 6.495], [3.633, 5.525, 1.363], [11.355, 7.626, 8.311], [2.894, 1.864, 5.654], [9.791, 8.301, 1.297], [7.609, 3.614, 9.729], [8.358, 10.789, 1.541], [10.565, 1.027, 9.294], [9.369, 8.271, 10.099], [11.463, 6.003, 1.095], [5.789, 9.049, 9.373], [9.496, 5.827, 10.701], [2.099, 0.707, 3.12], [10.658, 1.035, 6.628], [4.78, 7.677, 11.571], [7.936, 0.358, 7.164]], "Si": [[10.739, 1.919, 7.98], [1.752, 8.919, 3.54], [0.229, 6.308, 2.659], [9.293, 1.98, 3.587], [4.83, 4.841, 6.456], [5.518, 7.588, 10.129], [1.408, 3.639, 3.145], [2.436, 9.679, 8.585], [8.231, 3.802, 8.234], [2.355, 11.25, 1.93]], "Te": [[4.227, 11.148, 11.08], [10.012, 4.697, 4.727], [11.261, 7.843, 6.448], [6.619, 2.146, 10.539], [3.753, 3.638, 1.071], [7.629, 8.146, 3.393], [0.977, 4.281, 8.894], [4.315, 2.187, 4.51], [6.17, 9.101, 7.459], [6.988, 0.023, 2.736], [0.202, 0.541, 10.809]], "Ti": [[2.934, 7.518, 6.184], [8.485, 6.744, 9.547], [7.79, 6.417, 6.288], [7.299, 1.622, 6.095], [4.023, 4.916, 9.363], [10.957, 9.239, 9.302], [10.426, 7.3, 0.02]]}}, "run_times": ["r²SCAN response to a field in our DFT code, 8 runs (99 to 104 atoms): 32 to 45 s each on one H100.", "r²SCAN+rVV10 relaxation in our DFT code, 4 runs (99 to 104 atoms): 72 to 185 s each on 8 vCPUs (AMD EPYC, Intel Xeon).", "r²SCAN+rVV10 force constants in our DFT code, along moves proposed by the learned potential PET-MAD-S 1.6, 4 runs (99 to 104 atoms): 201 to 228 s each on 8 vCPUs (AMD EPYC, Intel Xeon)."]}